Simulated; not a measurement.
{"formula": "CoVSe4", "space_group": "Cm", "property": "plasma frequency and Fermi velocity", "method": {"name": "r²SCAN+rVV10", "program": "The DFT code and BoltzTraP2 26.3.1", "known_error": "In our tests on 28 metals, its plasma frequencies missed the measured ones by 13% in the median and were mostly too high, most of all in the magnets Fe and FeSn, at 1.7 and 2.6 times the measured."}, "notes": ["BoltzTraP2 interpolated the bands from 2575 irreducible k-points. The sums over the Fermi surface are at 300 K, without spin–orbit coupling. The plasma frequency is Drude's, unscreened. All electrons are taken to have one mean free path λ, which isn't calculated. Correlations that make electrons heavier are left out."], "caution": "Some of these results are doubtful; see the notes after them.", "structure": {"cell": {"a": 12.824, "b": 3.383, "c": 5.762, "beta": 112.27}, "sites": [["Co", "2a", 0, 0, 0], ["V", "2a", 0.4926, 0, 0.5835], ["Se", "2a", 0.1015, 0, 0.4436], ["Se", "2a", 0.3958, 0, 0.1014], ["Se", "2a", 0.6316, 0, 0.9804], ["Se", "2a", 0.8581, 0, 0.5891]], "relaxed_in": "r²SCAN+rVV10", "starting_structure": "a calculated one from the Alexandria database"}, "values": {"plasma_frequency_eV": 1.33, "rms_fermi_velocity_1e5_m_per_s": 3.12, "resistivity_times_mean_free_path_1e-16_ohm_m2": 90.8, "lowest_plasma_frequency_eV": 0.99, "highest_plasma_frequency_eV": 1.78, "resistivity_times_mean_free_path_along_best_axis_1e-16_ohm_m2": 51.7, "resistivity_times_mean_free_path_along_worst_axis_1e-16_ohm_m2": 153}, "ground_state": {"method": "r²SCAN+rVV10", "program": "dft", "energy_above_hull_meV_per_atom": 31, "magnetic_order": "none"}, "notes_on_the_results": {"notes": ["The plasma frequency is 1.78 eV along b, 1.07 at 29° from [101] and 0.99 at 15° from [10−1], with a root mean square of 1.33. On their own k-mesh, these sums have 0.13 states per eV and atom at the Fermi level.", "The resistivity times λ is 51.7 × 10⁻¹⁶ Ω m² along b, 140 at 21° from [101] and 153 at 23° from [10−1], with a harmonic mean of 90.8.", "In this method it has few carriers, whose number rests on a slight overlap of the bands, so these figures are only rough.", "The remaining notes are on the crystal's structure and ground state.", "The crystal's relaxation began in space group P1 with 6 atoms in the primitive cell, and ended within 0.03 Å of the higher symmetry of space group Cm."]}, "run_times": {"this_property": ["r²SCAN+rVV10 single point with band energies, 6 runs (6 atoms, 432 k-points): from 17 s (bands at 320 k-points) to 44 s (bands at 1,287 k-points) on 16 vCPUs (AMD EPYC), summing to 3.0 min.", "BoltzTraP2, band interpolation and Boltzmann transport, 3 runs (6 atoms, 3 bands): from 2 s (338 irreducible k-points) to 22 s (2,575 irreducible k-points) on 4 vCPUs (AMD EPYC), summing to 28 s.", "Together these used 50 vCPU-minutes."]}}